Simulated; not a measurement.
{"material": "amorphous La₄₉Al₂₃Zr₁₆Sc₁₂ oxide", "nominal_atomic_percent": {"Al": 8.91, "La": 18.99, "O": 61.24, "Sc": 4.65, "Zr": 6.2}, "how_its_cells_were_made": "The learned potential PET-MAD-S 1.6 cooled 6 melts of about 98 atoms (starting temperature 3700 to 4300 K) at 81 to 95 K/ps, with its pressure corrected to DFT's, to 45% of their starting temperature, and then to 300 K in a few ps. VASP, in r²SCAN+rVV10 without spin, then relaxed each glass's atoms and volume at 0 K. Springs kept the hot anions from pairing. So fast a quench leaves more disorder than a real glass has, and the composition may really crystallise or unmix.", "cells": 6, "density": {"method": "The volume that VASP's r²SCAN+rVV10 gave after the learned potential's quench.", "known_error": "It was 4% from the measured density (root mean square) in 45 oxide glasses and dense films.", "g_per_cm3": 5.38}, "thermal_conductivity": {"method": "Calculated by the harmonic theory of Allen and Feldman, in r²SCAN+rVV10 without spin, by our plane-wave PAW DFT code. That relaxed each cell's atoms again at its volume, to 0.003 eV/Å, and found its force constants by perturbation theory, at 500 eV and Γ. They were interpolated to 4×4×4 wavevectors, with the long-ranged forces of the Born charges. A mode's diffusivity sums its couplings to the others by the heat flux, and we gave that sum's delta function a Gaussian's standard deviation of 1 meV, which is four spacings of the lower half of the modes. The modes have Bose–Einstein statistics, and the structure is frozen at every temperature. Anharmonicity, the long free paths of sound waves, any electrons' heat and a film's interfaces are left out.", "known_error": "It usually reads low, and it failed its check on films. For about 55 bulk oxide glasses at room temperature, it gave a median 0.8 of the measured value, and 0.65 to 1.1 for eight in ten. About a quarter of those were measured as diffusivities, which we multiplied by our own heat capacities. For 19 oxide and nitride films the median was 0.8 too, but that range was 0.5 to 1.6, and it predicted the changes between one laboratory's films no better than assuming none. In–Zn and In–Ga–Zn oxides read 0.45 to 0.75, and no oxide of Hf or Zr could be checked. Other temperatures are nearly unchecked, and the cold values can be much lower still, as Si₃N₄'s was at 100 K.", "numerical_tests": "In tests on three to fourteen oxide cells each, other k-points, a higher cutoff or HSE06 moved the value at 300 K by under 2%. Twice the atoms moved Al₂O₃'s by 2%, and SiO₂'s by −1 ± 8%. VASP's force constants, with our own sum, agreed within 3% in two cells.", "at_300_k_w_per_m_k": 0.805, "its_standard_error_over_the_cells": 0.01, "by_cell_at_300_k_w_per_m_k": {"1": 0.79, "2": 0.857, "3": 0.809, "4": 0.768, "5": 0.82, "6": 0.784}, "thermal_diffusivity_at_300_k_mm2_per_s": 0.356, "by_temperature_w_per_m_k": {"100 K": 0.407, "150 K": 0.565, "200 K": 0.676, "250 K": 0.752, "300 K": 0.805, "400 K": 0.868, "500 K": 0.902, "600 K": 0.923}}, "minimum_thermal_conductivity": {"method": "Cahill and Pohl's formula, for comparison, with the speeds of sound from Voigt's averages of VASP's r²SCAN+rVV10 elastic constants. For those a learned potential proposed how the ions follow a strain.", "known_error": "For about 75 oxides and nitrides, the value at 300 K was a median 1.0 times the measured one, and 0.7 to 1.6 for eight in ten. Such cells' Young's moduli average about a fifth under the measured ones, so the speeds are probably a tenth low.", "longitudinal_and_transverse_speeds_km_per_s": [5.22, 2.67], "at_300_k_w_per_m_k": 0.89, "at_high_temperature_w_per_m_k": 1.0}, "thermodynamics": {"method": "Our harmonic sums over the same r²SCAN+rVV10 modes of our DFT code, at constant volume.", "known_error": "They weren't checked against measurements. They leave out anharmonicity, expansion, the glass transition and the configurational entropy.", "heat_capacity_j_per_g_k": {"100 K": 0.184, "150 K": 0.273, "200 K": 0.339, "250 K": 0.386, "300 K": 0.42, "400 K": 0.463, "500 K": 0.487, "600 K": 0.501}, "vibrational_entropy_at_300_k_j_per_k_and_mole_of_atoms": 21.4, "zero_point_energy_mev_per_atom": 63.5}, "vibrations": {"method": "Our sums over the same harmonic r²SCAN+rVV10 modes and Allen–Feldman diffusivities of our DFT code, with the cells pooled. A participation ratio is 1 where all atoms share a mode's energy equally.", "known_error": "They weren't checked against measurements. In four cells of various glasses, VASP's wavenumbers agreed within about 5 cm⁻¹ (root mean square). So small a cell describes the lowest band poorly, and overstates a localised mode's participation ratio.", "columns": ["per cent of the modes", "their mean diffusivity in mm²/s", "per cent of the conductivity at 300 K", "their mean participation ratio at Γ", "per cent of the infrared intensity at Γ, by the Born charges of every cell"], "by_wavenumber_per_cm": {"0 to 50": [2.0, 0.82, 5.9, 0.16, 0.3], "50 to 100": [8.7, 0.487, 15.0, 0.2, 1.7], "100 to 150": [10.1, 0.409, 14.5, 0.28, 4.3], "150 to 200": [9.3, 0.342, 10.8, 0.39, 7.1], "200 to 250": [9.1, 0.303, 9.1, 0.43, 10.0], "250 to 300": [9.2, 0.313, 9.0, 0.41, 11.3], "300 to 350": [8.6, 0.334, 8.5, 0.39, 13.1], "350 to 400": [8.1, 0.334, 7.5, 0.38, 11.1], "400 to 450": [7.1, 0.341, 6.2, 0.37, 8.8], "450 to 500": [5.8, 0.329, 4.6, 0.36, 7.3], "500 to 550": [4.7, 0.324, 3.4, 0.33, 4.7], "550 to 600": [3.7, 0.289, 2.1, 0.29, 3.3], "600 to 650": [3.2, 0.236, 1.4, 0.22, 3.4], "650 to 700": [3.1, 0.188, 0.9, 0.18, 4.5], "700 to 750": [3.0, 0.159, 0.7, 0.13, 2.7], "750 to 800": [2.1, 0.134, 0.4, 0.1, 3.0], "800 to 850": [1.3, 0.075, 0.1, 0.06, 1.7], "850 to 900": [0.7, 0.08, 0.1, 0.05, 1.1], "900 to 950": [0.2, 0.05, 0.0, 0.02, 0.2], "950 to 1000": [0.1, 0.023, 0.0, 0.02, 0.2]}}, "dielectric_response": {"method": "Perturbation theory in r²SCAN+rVV10 by our DFT code, on a shifted 2×2×2 mesh, with the ions' part from the harmonic modes at Γ. One soft mode can dominate that part in a cell, so these are medians over every cell.", "known_error": "These weren't themselves checked against measurements. In 356 oxide cells both constants were a median 2% above those of a method in VASP, whose static constant erred by about 25% against measured oxides. That one was 1.6 to 1.8 times too high for five of nine films with much La or Zr, and only 0.4 to 0.6 of the four highest measured constants, those of Nb₂O₅, SrTa₂O₆, LaLuO₃ and a bismuth borate.", "electronic_dielectric_constant": 4.08, "static_dielectric_constant": 22.5, "mean_born_charges_e": {"Al": 2.76, "La": 4.1, "O": -2.44, "Sc": 3.62, "Zr": 4.83}}, "run_times": ["r²SCAN+rVV10 relaxation, perturbation theory with a field and Allen–Feldman sums in our DFT code, 6 runs (98 to 101 atoms): 523 to 629 s each on 16 vCPUs (AMD EPYC)."]}